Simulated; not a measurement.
{"property": "core-level binding energies and their shifts (XPS)", "surface": "Si(100)-(2×1), with one NH₂ and one H on each dimer, and every NH₂ on the same side of the row", "species": "ZrCl4 (zirconium tetrachloride), adsorbed whole. Its Zr is bonded to 2 N of the surface.", "structure_from": "r²SCAN+rVV10 in our DFT code relaxed it, after a search with a learned potential. It's the lowest structure found in which the adsorbate stays whole, and its reactions, which may lead lower, weren't searched for. In that functional it lies at -1.79 eV from the clean slab and the free adsorbate.", "series": ["Core levels after adsorption of compounds of Zr on Si(100)-(2×1), with one NH₂ and one H on each dimer, and every NH₂ on the same side of the row, changing the ligands", "Core levels after adsorption of the compounds MCl4 on Si(100)-(2×1), with one NH₂ and one H on each dimer, and every NH₂ on the same side of the row, changing the central atom M", "Core levels after adsorption of ZrCl4 on Si(100), changing how the surface is ended"], "slab": "The slab was cut from the bulk crystal, with 7 atomic layers and an H-capped back. The lowest 2 layers and their H are held. The top's arrangement is the lowest in DFT of several that annealing with the learned potential PET-MAD-S proposed. Here its cell has 56 Si, 28 H, 4 N, Zr and 4 Cl in all, on 1.18 nm², which makes 0.85 of the added species per nm².", "definition": "A binding energy is the energy that takes one electron out of that atom's core shell, with the other electrons relaxed and the nuclei held, as in the main line of an X-ray photoelectron spectrum (XPS). It counts from the clean face's vacuum level, with the substrate's own lines held where they are on the clean face, as spectra are aligned in practice. A measured spectrum counts from the sample's Fermi level, and so lies several eV lower, so it's the distances between the lines here, the substrate's included, that compare with one. A shift is this line less the other, so that a positive one is a higher binding energy. Its initial-state part is the change in the depth of the shell's Kohn–Sham level without a hole, and its final-state part is the rest, which is negative where the hole is better screened. Satellites, multiplets and vibrations are left out.", "method": "Plane-wave PAW DFT in VASP 6.6.1, in r²SCAN, HSE06 and PBEsol, all on that one structure, with a cutoff of 450 eV, real-space projectors, Gaussian smearing of 0.05 eV, a shifted 2×2 mesh, and the Coulomb kernel cut off across the vacuum. The PAW files are Si_GW, H, N_GW, Zr_sv and Cl_GW. Each energy is the difference of two self-consistent total energies, with and without the hole (ΔSCF). The hole is spherical and has no spin, and the rest of the core is frozen. The runs have no spin. The electron leaves the slab. Our own classical correction turns the thin slab, with a hole in every cell, into a thick solid with one hole. It treats the hole as a charge in a layered dielectric (after Komsa and Pasquarello, Phys. Rev. Lett. 110, 095505, 2013), whose permittivity is the slab's own answer to a field in r²SCAN. With a hole the bands' fillings are held, with few or no empty bands, so VASP's warnings of too few bands and of their order are expected. The energy is minimised until a step gains under 3 meV, or for at most 16 steps (twice, if those still gain over 30), in PBEsol from the ground state's orbitals, and then in each other functional from the last one's. That aims at the state which grows out of the ground state, though where the hole pulls an empty level down, electrons can drift into it. HSE06 took one point of that mesh, plus r²SCAN's change from there to the whole mesh. Charges are Bader's, from critic2, and count the hole's own. They're only a rough guide to a shift, since a hole makes its atom's basin swell, and the border between two atoms of one element moves easily. So a species' gain of Bader electrons overstates what the hole draws from the slab, most of all where its atom is bonded to the surface. A bond here is a distance within about 0.4 Å of the sum of two covalent radii.", "scale": "The calculation gives only differences, so each functional is made to match one measured line of each element, which no shift depends on: Zr 3d5/2 at 178.8 eV from the Fermi level in zirconium (as given by the X-Ray Data Booklet), with HSE06 made to match r²SCAN on ZrCl4 gas instead; Cl 2p3/2 at 207.39 eV in HCl gas (as given by Beach, 1985); N 1s at 405.52 eV in NH3 gas (as given by Jana and Herbert, 2023); Si 2p3/2 at 107.1 eV in SiH4 gas (our estimate from the 107.3 eV that Ozaki et al., 2016 give for Si 2p, which we take for the doublet's centre). ", "known_errors": "Our lab check was on bare and ended faces of Si, Ge, diamond and SiC, small organic molecules on Si and Ge, and bare III–V faces. r²SCAN missed 31 measured shifts between two lines of one element in one sample by 0.12 eV on average, or 25% of their mean size (HSE06 by 0.12 eV and PBEsol by 0.14 eV), and by 0.6 at most, and had the right sign in 24 of the 25 of 0.2 eV or more. It missed 6 distances between lines of unlike elements by 0.17 eV on average, or 0.06% (HSE06 by 0.16 eV and PBEsol by 0.24 eV), and by 0.3 at most. In a change of those from one species or surface to another it missed by 0.23 eV, or 25% of the changes' mean size. That met our own marks. It had no case like this one, with such a species on this sort of substrate, so these values' errors may be larger. A transition metal's own line in a compound is less sure: r²SCAN missed 6 measured shifts of Ti, Cr, Fe and Co between gases by 0.45 eV on average, or 18% (HSE06 by 0.30 eV). The scale of Zr is set in a metallic crystal, and carries over to other materials less well. On such scales r²SCAN's binding energies of gases were off from measurements by -0.1 to +0.1 eV for Sn, -1.2 to -0.3 eV for Ti, -1.1 to -0.3 eV for Cr, +0.3 to +0.4 eV for Fe and +0.2 to +0.9 eV for Co (at most 0.3%), and no other element was tested. A distance between such a line and another element's has that error too, and shifts between like compounds should be surer. On the molecules by which we chose the PAW files, r²SCAN's shifts differed on average from those of all-electron PySCF, whose whole core relaxes, by 0.05 eV for Zr (2%; 4 molecules; 0.05 eV in the final-state part alone), 0.09 eV for Cl (3%; 7 molecules; 0.03 eV in the final-state part alone), 0.04 eV for N (1%; 8 molecules; 0.02 eV in the final-state part alone) and 0.18 eV for Si (7%; 6 molecules; 0.11 eV in the final-state part alone). In tests on a few insulators and semiconductors, a line moved by 0.03 eV on average and 0.16 at most with the holes twice as far apart, at the same coverage (21 holes, in PBEsol); by 0.03 eV on average and 0.10 at most with a thicker slab (9 holes, in PBEsol); by 0.01 eV on average and 0.08 at most with a finer k-mesh (15 holes, in PBEsol); by 0.03 eV on average and 0.13 at most with a cutoff of 600 eV and exact projectors (9 holes, in r²SCAN). No shift of a surface species from a free molecule was checked against measurements, and such a one also has the error of the face's vacuum level. The lines are for this coverage, and include the field of the species in the other cells. In three PBEsol tests outside metals, a quarter of the coverage moved a line by 0.14 to 0.37 eV, or 14 to 27% of the species' change to the vacuum level. A line also depends on its structure: bonds 0.02 Å shorter moved one molecule's Hf 4f by 0.22 eV.", "substrate": {"about": "Its own lines are of a hole on one atom near the clean slab's middle, which is only 6 Å under its outermost atoms, moved by their initial-state shifts to the mean of that element's atoms there.", "binding_energy_eV": {"Si 2p3/2": {"r²SCAN": 103.25, "HSE06": 103.36, "PBEsol": 103.39}}, "standard_deviation_of_those_atoms'_levels_in_r²SCAN_eV": {"Si": 0.16}, "electronic_permittivity_in_the_slab's_middle_in_r²SCAN": 11.6, "change_of_the_vacuum_level_from_the_clean_face's_in_r²SCAN_eV": 1.38}, "lines": [{"line": "Zr 3d5/2", "atom": "Zr1", "which_is": "Zr in ZrCl4, bonded to 4 Cl, and to 2 N of the surface", "atoms_like_it_with_itself": 1, "bond_lengths_ang": {"Cl": [2.38, 2.38, 2.4, 2.44], "surface N": [2.44, 2.44]}, "height_over_the_clean_face's_outermost_heavy_atom_ang": 1.5, "doubt": "Its energy was slow to settle, probably as electrons drifted into a level that the hole pulls down. So every functional's value may include some or all of that transfer, and a measured line may be split, or lie higher. ", "binding_energy_eV": {"r²SCAN": 186.28, "HSE06": 186.29, "PBEsol": 185.84}, "shifts": [{"from": "free ZrCl4's Zr bonded to 4 Cl", "eV": {"r²SCAN": -3.07, "HSE06": -3.06, "PBEsol": -3.12}, "initial-state_part_in_r²SCAN_eV": -1.48, "final-state_part_in_r²SCAN_eV": -1.59}], "in_r²SCAN": {"bader_charge_without_and_with_the_hole_e": [2.41, 2.32], "species'_gain_of_bader_electrons_with_the_hole": 0.32, "correction_for_the_hole's_images_already_included_eV": 3.09}}, {"line": "Cl 2p3/2", "atom": "Cl2", "which_is": "Cl in ZrCl4, bonded to Zr", "atoms_like_it_with_itself": 4, "bond_lengths_ang": {"Zr": [2.38]}, "height_over_the_clean_face's_outermost_heavy_atom_ang": 3.0, "binding_energy_eV": {"r²SCAN": 202.67, "HSE06": 202.68, "PBEsol": 202.68}, "shifts": [{"from": "free ZrCl4's Cl bonded to Zr", "eV": {"r²SCAN": -3.33, "HSE06": -3.35, "PBEsol": -3.32}, "initial-state_part_in_r²SCAN_eV": -2.08, "final-state_part_in_r²SCAN_eV": -1.25}], "in_r²SCAN": {"bader_charge_without_and_with_the_hole_e": [-0.63, 0.07], "species'_gain_of_bader_electrons_with_the_hole": 0.16, "range_of_the_like_atoms'_initial-state_shifts_from_this_one_eV": [0.0, 0.29], "correction_for_the_hole's_images_already_included_eV": 3.32}}, {"line": "N 1s", "atom": "N3", "which_is": "surface N bonded to 2 H and Si, and to Zr of the species", "atoms_like_it_with_itself": 2, "bond_lengths_ang": {"H": [1.02, 1.02], "Si": [1.8], "species Zr": [2.44]}, "height_over_the_clean_face's_outermost_heavy_atom_ang": 0.1, "binding_energy_eV": {"r²SCAN": 403.01, "HSE06": 403.07, "PBEsol": 402.96}, "in_r²SCAN": {"bader_charge_without_and_with_the_hole_e": [-1.61, -1.51], "correction_for_the_hole's_images_already_included_eV": 2.83}}], "agreement_of_the_functionals": {"shifts_whose_sign_they_agree_on": 2, "shifts_whose_sign_they_disagree_on": 0, "their_mean_span": "0.04 eV, or 1% of the shifts' mean size"}, "clean_face's_top_atoms'_binding_energies_in_r²SCAN_eV": ["N bonded to 2 H and Si, 0.0 Å deep: 402.50"], "structure": {"about": "In Å, with z along the outward normal. The atoms with lines are numbered, and the rest of the species and the slab's nearest atoms follow.", "cell_ang": [[10.872, 0.0, 0.0], [0.0, 10.872, 0.0], [0.0, 0.0, 24.0]], "atoms": ["Zr1 0.00 0.00 0.00", "Cl2 0.87 1.58 1.56", "N3 1.60 1.17 -1.43", "Cl 1.69 -1.70 -0.08", "Cl -1.43 1.44 -1.35", "Cl -1.59 -0.87 1.55", "H 1.22 2.12 -1.36", "H 2.46 1.20 -0.89", "Si 1.96 0.77 -3.15", "N -1.18 -1.58 -1.43", "H -2.12 -1.19 -1.38", "H -1.23 -2.45 -0.90", "H -1.42 4.29 -1.74", "H -4.29 1.43 -1.74", "H 1.26 -4.10 -1.79", "H 4.10 -1.26 -1.79", "Si 3.67 -0.92 -3.17", "Si 0.12 -0.12 -4.32", "Si 2.83 2.60 -4.38", "Si -2.75 2.76 -4.32", "N 4.10 3.73 -1.46"]}, "run_times": ["the ground state of a slab in VASP, in PBEsol and then r²SCAN, with its answer to a field (93 atoms): 405 s on 16 vCPUs (Intel Xeon).", "the ground state of a slab in VASP, in PBEsol and then r²SCAN and then HSE06 (93 atoms): 930 s on 16 vCPUs (AMD EPYC).", "a core hole of a slab in VASP, in PBEsol and then r²SCAN, 3 runs (93 atoms): 218 to 399 s each on 16 vCPUs (AMD EPYC).", "a core hole of a slab in VASP, in PBEsol and then r²SCAN and then HSE06, 3 runs (93 atoms): 312 to 383 s each on 16 vCPUs (AMD EPYC)."]}